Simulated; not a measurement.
{"formula": "Y2Ni4ZnP3", "space_group": "P-4m2", "property": "Bader charges", "method": {"name": "r²SCAN, with Bader's analysis of the density", "program": "our DFT code", "known_error": "In our tests on over 100 crystals, our DFT code's and VASP's mean charges of an element differed by 0.01 e in the median, and by about 0.3 e at most, in perchlorates, where our DFT code's match a calculation with all the electrons."}, "notes": ["Sites are numbered by element in the order of the structure's list, and are given only where an element's atoms differ by 0.05 e or more.", "A Bader charge is not an oxidation state: in a salt it's usually smaller, and in an alloy it also counts how the atoms share the space.", "Our own script averages the atoms' charges, and gives any maximum of the density on a bond between two like atoms of a non-metal or metalloid to those atoms.", "Electrons between the atoms, as in an electride, count as an atom's unless the density has a maximum there."], "values": {"mean_charges_e": {"Y": 1.75, "Ni": -0.23, "Zn": 0.11, "P": -0.9}, "charges_of_unlike_sites_e": {"Ni1": -0.06, "Ni2": -0.05, "Ni3": -0.4, "P1": -0.84, "P2": -0.93}, "mean_basin_volumes_Å3": {"Y": 14.0, "Ni": 12.6, "Zn": 12.7, "P": 17.2}}, "structure": {"cell": {"a": 3.886, "c": 9.448}, "sites": [["Y", "2g", 0, 0.5, 0.2447], ["Ni", "1a", 0, 0, 0], ["Ni", "1b", 0.5, 0.5, 0], ["Ni", "2g", 0, 0.5, 0.6348], ["Zn", "1c", 0.5, 0.5, 0.5], ["P", "1d", 0, 0, 0.5], ["P", "2g", 0, 0.5, 0.8686]], "relaxed_in": "r²SCAN", "starting_structure": "a calculated one from the Alexandria database"}, "ground_state": {"method": "r²SCAN", "program": "our DFT code", "energy_above_hull_meV_per_atom": 41, "magnetic_order": "none"}, "run_times": {"this_property": ["Our DFT code, r²SCAN single point with Bader charges (10 atoms, 600 k-points): 46 s on 4 vCPUs (AMD EPYC)."]}}